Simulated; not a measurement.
{"formula": "Na2Ca2(CO3)3", "space_group": "Amm2", "property": "spontaneous polarisation and its reversal", "method": {"name": "r²SCAN, by the Berry phase along a path from a relaxed non-polar structure, at 0 K", "program": "The DFT code, with our own scripts for that structure, the path, the branch and the barrier", "known_error": "The error of these figures isn't known, since our tests against measurement counted no such run."}, "notes": ["Of two far references that were found, DFT was given only the one that a learned potential, PET-OMat, chose after relaxing each itself. No value here is the potential's.", "References were sought only in the crystal's primitive cell. An antipolar order that needs a larger cell wasn't tried, and could lie far lower, even below the crystal.", "The search can miss a real ferroelectric, as in our tests it did NaNO₂, which reverses by turning its groups.", "The remaining notes are on the crystal's structure and ground state.", "The gap in r²SCAN is typically 20 to 30% too narrow, by our tests."], "caution": "Some of these results are doubtful; see the notes after them.", "structure": {"cell": {"a": 4.945, "b": 11.005, "c": 7.072}, "sites": [["Na", "2a", 0, 0, 0], ["Na", "2b", 0.5, 0, 0.3114], ["Ca", "4d", 0, 0.2162, 0.3846], ["C", "2a", 0, 0, 0.6123], ["C", "4e", 0.5, 0.2051, 0.0576], ["O", "2a", 0, 0, 0.4273], ["O", "4d", 0, 0.1018, 0.6992], ["O", "4e", 0.5, 0.1957, 0.4636], ["O", "8f", 0.2735, 0.1547, 0.1023]], "relaxed_in": "r²SCAN", "starting_structure": "a measured one from the Crystallography Open Database"}, "values": {"spontaneous_polarisation_μC_per_cm2": null, "switching_barrier_upper_bound_meV_per_atom": null, "polar_well_depth_upper_bound_meV_per_atom": null, "ideal_switching_field_upper_bound_MV_per_cm": null}, "ground_state": {"method": "r²SCAN", "program": "dft", "energy_above_hull_meV_per_atom": 0, "magnetic_order": "none"}, "notes_on_the_results": {"notes": ["This run failed a check, so its figures are only in these notes, as calculated, and aren't given as values. The route that was found is so long and so high that it says little of the crystal's own polarisation.", "The polarisation came out as 55.3 μC/cm², along +c. The polarisation is the change from the reference, a non-polar structure halfway to the reversed crystal, on the one branch that the Berry phase follows over 18 points of a path from there to the crystal, which are interpolated and not relaxed. It is the charge that this route carries, and one that moves other atoms, or turns whole molecules, can give another size or the opposite sign.", "Relaxed with its symmetry held, the reference has space group P-1, and came out 223 meV per atom above the crystal.", "With its own axes and origin, it has a = 5.282 Å, b = 6.346 Å, c = 6.387 Å, alpha = 98.04°, beta = 98.59° and gamma = 95.89°, with Na at 2i (0.3251, 0.1213, 0.6683), Ca at 2i (0.3598, 0.6761, 0.8392), C at 1a (0, 0, 0), C at 2i (0.2061, 0.6544, 0.3209), O at 1d (0.5, 0, 0), O at 2i (0.0373, 0.1136, 0.1647), O at 2i (0.039, 0.3735, 0.7219), O at 2i (0.3252, 0.7704, 0.4976) and O at 2i (0.3453, 0.5729, 0.1861).", "From the reference to the crystal, the crystal's sites move along the polarisation by Na1 +0.62, Na2 −2.21, Ca +0.82, C1 +0.75, C2 +0.24, O1 +0.21, O2 −0.49, O3 +0.28 and O4 +0.05 Å, measured from the mean of the O atoms. The largest shift in any direction is 2.51 Å, of Na.", "Barrier to reversal: at most 1620 meV per atom, at 40% of the way from the crystal to the reference. The points between the two are interpolated and not relaxed, so the hump may be far smaller or absent on a better path, and another route could be easier. Without the hump, the barrier would be the reference's own height.", "Ideal switching field: at most 3493 MV/cm, from the path's steepest slope of the energy against the polarisation, with the whole crystal turning over at once. Real crystals switch at far lower fields, by moving the walls between domains, if they don't break down first.", "The path has a gap at every point that was calculated, and the reference's is 3.79 eV.", "The search found only far references, which take a large shear, or a shift of over 1.2 Å for some atom or 0.56 Å as a root mean square. A real crystal may well not switch by so long a route.", "A path with a barrier of over 300 meV per atom doesn't show that a field could reverse the crystal."]}, "run_times": {"this_property": ["The learned potential PET-OMat, screening of polarisation-switching paths (16 atoms, 2 paths): 17 s on 4 vCPUs (AMD EPYC).", "r²SCAN relaxation, 2 runs (16 atoms): 4 s (48 k-points, 2 steps) and 14 s (60 k-points, 20 steps) on 16 vCPUs (AMD EPYC).", "r²SCAN single point (16 atoms, 200 k-points): 5 s on 16 vCPUs (AMD EPYC).", "r²SCAN single point with band energies (16 atoms, 48 k-points, bands at 189 k-points): 5 s on 16 vCPUs (AMD EPYC).", "r²SCAN single point with band energies (16 atoms, 48 k-points, bands at 7 k-points): 7 s on 4 vCPUs (AMD EPYC).", "r²SCAN single point with Berry-phase polarisation, 20 runs (16 atoms, 80 k-points): 6 to 14 s each on 4 vCPUs (AMD EPYC), summing to 4.1 min.", "Together these used 26 vCPU-minutes."]}}